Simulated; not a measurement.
{"formula": "Zr5AgSb3", "space_group": "P6_3/mcm", "property": "plasma frequency and Fermi velocity", "method": {"name": "r²SCAN", "program": "The DFT code and BoltzTraP2 26.3.1", "known_error": "In our tests on 28 metals, its plasma frequencies missed the measured ones by 13% in the median and were mostly too high, most of all in the magnets Fe and FeSn, at 1.7 and 2.6 times the measured."}, "notes": ["BoltzTraP2 interpolated the bands from 324 irreducible k-points. The sums over the Fermi surface are at 300 K, without spin–orbit coupling. The plasma frequency is Drude's, unscreened. All electrons are taken to have one mean free path λ, which isn't calculated. Correlations that make electrons heavier are left out."], "structure": {"cell": {"a": 8.707, "c": 5.882}, "sites": [["Zr", "4d", "1/3", "2/3", 0], ["Zr", "6g", 0.2789, 0, 0.25], ["Ag", "2b", 0, 0, 0], ["Sb", "6g", 0.6201, 0, 0.25]], "relaxed_in": "r²SCAN", "starting_structure": "a calculated one from the Materials Project"}, "values": {"plasma_frequency_eV": 2.71, "rms_fermi_velocity_1e5_m_per_s": 3.67, "resistivity_times_mean_free_path_1e-16_ohm_m2": 26.3, "lowest_plasma_frequency_eV": 2.1, "highest_plasma_frequency_eV": 3.63, "resistivity_times_mean_free_path_along_best_axis_1e-16_ohm_m2": 15.6, "resistivity_times_mean_free_path_along_worst_axis_1e-16_ohm_m2": 39.9}, "ground_state": {"method": "r²SCAN", "program": "dft", "energy_above_hull_meV_per_atom": 0, "magnetic_order": "none"}, "notes_on_the_results": {"notes": ["The plasma frequency is 2.10 eV in the ab plane and 3.63 along c, with a root mean square of 2.71.", "The resistivity times λ is 39.9 × 10⁻¹⁶ Ω m² in the ab plane and 15.6 along c, with a harmonic mean of 26.3."]}, "run_times": {"this_property": ["r²SCAN single point with band energies, 7 runs (18 atoms, 175 k-points): from 9 s (bands at 30 k-points) to 39 s (bands at 320 k-points) on 16 vCPUs (AMD EPYC), summing to 3.4 min.", "BoltzTraP2, band interpolation and Boltzmann transport, 4 runs (18 atoms, 10 bands): from 2 s (30 irreducible k-points) to 4 s (324 irreducible k-points) on 4 vCPUs (Intel Xeon), summing to 11 s.", "Together these used 55 vCPU-minutes."]}}